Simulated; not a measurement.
{"formula": "Ag6HgF12", "space_group": "R-3", "property": "relaxed structure and formation energy", "method": {"name": "r²SCAN", "program": "dft", "known_error": "On oxides and halides in our tests, it missed measured formation enthalpies by 0.07 eV per atom and volumes by 1% on average. Its competing phases and elements may have used any of our builds. Put on one zero, their energies agreed within 0.13 meV per atom in nine of ten, but about one magnetic run in fifty ended in another state."}, "notes": ["A learned potential took the relaxation's first steps, and DFT finished it. No distortion of lower symmetry was looked for, except any that an order of spins or orbitals brings, so the crystal may be unstable against one.", "The values with spin–orbit coupling rest on a further run, with no atom moved and the spins started along c. All the others leave it out.", "The hull is built from a list of measured and predicted phases of these elements, in the same method. Most of those were relaxed by a learned potential and then loosely by DFT, which in a few left the potential's cell as it was.", "In our tests the cohesive energies of 22 transition metals missed by 0.4 eV per atom on average, and a compound carries its elements' errors in proportion.", "The states at the Fermi level are averaged over about 0.1 eV.", "A label such as F1 counts that element's sites, in the structure's order.", "The formation energy is relative to fcc Ag, solid Hg and F₂ molecules.", "Our list of phases has no other structure of this formula, so none was compared.", "Without a U, r²SCAN can turn an insulating oxide or halide with moments into a metal.", "r²SCAN can give a metal moments that are too large, or that the real one lacks, and can choose the wrong order."], "structure": {"cell": {"a": 10.409, "c": 9.156}, "sites": [["Ag", "18f", 0.0465, 0.2543, 0.6485], ["Hg", "3a", 0, 0, 0], ["F", "18f", 0.016, 0.2316, 0.4046], ["F", "18f", 0.0417, 0.2045, 0.8753]], "relaxed_in": "r²SCAN", "before_relaxation": {"source": "a calculated one from the Alexandria database", "space_group": "R-3", "cell": {"a": 10.613, "c": 9.38}, "sites": [["Ag", "18f", 0.0452, 0.2553, 0.6485], ["Hg", "3a", 0, 0, 0], ["F", "18f", 0.0123, 0.2302, 0.4045], ["F", "18f", 0.0362, 0.2001, 0.8728]]}}, "values": {"formation_energy_eV_per_atom": -1.304, "energy_above_hull_meV_per_atom": 39, "cohesive_energy_eV_per_atom": 2.79, "band_gap_eV": 0.0, "states_at_fermi_level_per_eV_per_atom": 0.38, "unenhanced_sommerfeld_coefficient_mJ_per_K2_per_mol_of_atoms": 0.89, "density_g_per_cm3": 6.24, "volume_Å3_per_atom": 15.07, "magnetic_order": "ferromagnetic", "kind_of_order_is_decided_in_this_method": true, "net_moment_μB_per_formula_unit": 4.0, "formation_energy_with_spin_orbit_eV_per_atom": -1.304, "band_gap_with_spin_orbit_eV": 0.0, "states_at_fermi_level_with_spin_orbit_per_eV_per_atom": 0.38, "dimensions_of_bonding": 3, "is_polar": false, "nearest_neighbours_Å": {"Ag–F": 2.13, "Hg–F": 2.26}, "neighbours": {"Ag": "7 F at 2.13 to 2.72 Å", "Hg": "6 F at 2.26 Å [HgF₆ octahedron, angles 83 to 97°]", "F1": "4 Ag (3 at 2.21 to 2.27 and 1 at 2.66 Å)", "F2": "3 Ag (1 at 2.13, 1 at 2.49 and 1 at 2.72 Å) and 1 Hg at 2.26 Å"}, "shortest_distances_of_other_pairs_Å": {"Ag–Ag": 3.64, "Ag–Hg": 3.81}, "lowest_mixture_of_other_formulas": [{"formula": "Ag3F4", "space_group": "I-42d", "share_of_atoms": 0.368, "formation_energy_eV_per_atom": -1.241, "structure_is_by_analogy": true}, {"formula": "AgF2", "space_group": "Pbca", "share_of_atoms": 0.316, "formation_energy_eV_per_atom": -1.328, "structure_is_from": "the Materials Project"}, {"formula": "AgHgF4", "space_group": "I4/mcm", "share_of_atoms": 0.316, "formation_energy_eV_per_atom": -1.477, "structure_is_from": "Alexandria"}], "energy_above_that_mixture_meV_per_atom": 39}, "notes_on_the_results": {"notes": ["Through its 7 F, Ag shares edges with 8 Ag and 1 Hg, and corners with 2 Ag and 1 Hg. Through its 6 F, Hg shares edges with 6 Ag, and corners with 6 Ag.", "The relaxed crystal is itself among the listed phases, one from Alexandria."]}, "run_times": {"relaxation_and_ground_state": ["The learned potential PET-MAD, first guess at the structure, which DFT may not use (19 atoms): 12 s on 4 vCPUs (Intel Xeon).", "r²SCAN single point, 2 runs (19 atoms): 15 s (80 k-points, light settings) and 51 s (54 k-points, spin-polarised) on 4 vCPUs (Intel Xeon).", "r²SCAN single point, 16 runs (spin-polarised): from 6 s (19 atoms, 128 k-points, light settings) to 3.7 min (76 atoms, 108 k-points) on 16 vCPUs, summing to 13 min.", "r²SCAN relaxation, 2 runs (spin-polarised): 46 s (19 atoms, 162 k-points, 7 steps) and 4.7 min (76 atoms, 108 k-points, 11 steps) on 16 vCPUs.", "r²SCAN single point with band energies, 2 runs (19 atoms, 432 k-points, spin-polarised): 37 s (bands at 138 k-points) and 47 s (bands at 25 k-points) on 16 vCPUs (Intel Xeon).", "r²SCAN single point with density of states (19 atoms, 80 k-points, 640-point k-mesh for the density of states, spin-polarised): 25 s on 16 vCPUs (Intel Xeon).", "r²SCAN+SOC single point with density of states (19 atoms, 80 k-points, 640-point k-mesh for the density of states): 1.9 min on 16 vCPUs (Intel Xeon).", "Together these used 6.0 vCPU-hours."]}}